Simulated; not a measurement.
{"formula": "BPO4", "space_group": "P3_121", "property": "dielectric response", "method": {"name": "r²SCAN perturbation theory, at 0 K", "program": "dft", "known_error": "In our tests against measurements, in r²SCAN, electronic permittivities of main-group and closed-shell compounds were typically 4% too high (65 crystals), and static ones under 20 were 4% off (85, mostly measured at room temperature)."}, "notes": ["The indices and the reflectance, at normal incidence, hold well below the gap and above the vibrations, and the polarisability is by Clausius and Mossotti's relation. A single permittivity is a mean over directions, and the single index and the reflectance follow from the mean electronic permittivity. The principal indices are listed lowest first, and the birefringence is their spread.", "Tensors have x along a and y in the plane of a and b, and a Born tensor is that of the atom at its site's listed position, with a row for each direction of the field. An element's sites are numbered in the structure's order.", "The listed frequencies are harmonic, at Γ and transverse, with each degenerate set given once. Stability away from Γ wasn't calculated.", "The static permittivity is for a cell that keeps its shape, so it leaves out any part from a piezoelectric strain.", "The remaining notes are on the crystal's structure and ground state.", "A real form can lie above another if it is made at high pressure or temperature. DFT can also misrank two forms, as r²SCAN puts rutile above anatase, and hcp Co above bcc.", "The gap in r²SCAN is typically 20 to 30% too narrow, by our tests."], "caution": "The crystal's structure or ground state is in some doubt; see the notes after the results.", "structure": {"cell": {"a": 4.477, "c": 9.943}, "sites": [["B", "3a", 0.4661, 0, "1/3"], ["P", "3b", 0.4654, 0, "5/6"], ["O", "6c", 0.1232, 0.7183, 0.7764], ["O", "6c", 0.1358, 0.7293, 0.2812]], "relaxed_in": "r²SCAN", "starting_structure": "a measured one from the Crystallography Open Database"}, "values": {"static_permittivity": 5.62, "electronic_permittivity": 2.69, "ionic_permittivity": 2.93, "refractive_index": 1.64, "principal_refractive_indices": [1.635, 1.635, 1.65], "birefringence": 0.015, "reflectance_below_the_gap": 0.059, "electronic_polarisability_Å3_per_formula_unit": 4.95, "static_permittivity_tensor": [[5.52, 0, 0], [0, 5.52, 0], [0, 0, 5.83]], "electronic_permittivity_tensor": [[2.67, 0, 0], [0, 2.67, 0], [0, 0, 2.72]], "born_charges_e": [{"site": "B", "mean": 2.92, "tensor": [[2.55, 0, 0], [0, 3.19, -0.41], [0, 0.36, 3.01]]}, {"site": "P", "mean": 3.89, "tensor": [[3.55, 0, 0], [0, 4.09, -0.39], [0, 0.31, 4.03]]}, {"site": "O1", "mean": -1.7, "tensor": [[-1.31, -0.59, -0.38], [-0.51, -2.04, -0.79], [-0.28, -0.84, -1.74]]}, {"site": "O2", "mean": -1.71, "tensor": [[-1.29, -0.56, -0.33], [-0.5, -2.06, -0.81], [-0.27, -0.85, -1.78]]}], "infrared_active_frequencies_cm-1": [94, 161, 187, 223, 239, 328, 338, 408, 476, 512, 515, 555, 569, 622, 683, 873, 875, 906, 911, 931, 1056, 1067, 1081, 1090, 1205, 1291], "permittivity_that_each_adds": [0.01, 0.0, 0.02, 0.01, 0.05, 0.01, 0.06, 0.13, 0.05, 0.01, 0.01, 0.68, 0.0, 0.36, 0.0, 0.16, 0.0, 0.52, 0.09, 0.01, 0.05, 0.45, 0.22, 0.03, 0.01, 0.0], "other_optical_frequencies_cm-1": [247, 287, 440, 505, 563, 913, 1092, 1169], "highest_polar_longitudinal_frequency_cm-1": 1305}, "measured": ["Measured on BPO4 (tetragonal I-4): electronic permittivity 2.7 (single crystal, in the basal plane, 300 K, FTIR reflectivity).", "Measured: refractive index 1.642 (quartz type, at 589 nm).", "Measured on BPO4 (I-4): size of the birefringence 0.0056 (at 589 nm).", "Measured on BPO4 (I-4): size of the birefringence 0.0052 (at 1014 nm)."], "ground_state": {"method": "r²SCAN", "program": "dft", "energy_above_hull_meV_per_atom": 27, "magnetic_order": "none"}, "notes_on_the_results": {"notes": ["Of the 2.93 that the ions add to the mean permittivity, 0.68 comes from the vibration at 555 cm⁻¹ (kinetic energy 68% O, 21% P and 11% B), 0.52 from that at 906 cm⁻¹ (77% B and 16% O) and 0.45 from that at 1067 cm⁻¹ (66% O and 34% P). The lowest vibration that adds 0.1 or more is at 408 cm⁻¹ (91% O), and adds 0.13. The polar vibrations' mean frequency, weighted by what each adds and taken over inverse squares, is 668 cm⁻¹. That leaves out those under 338 cm⁻¹, which together add only 0.09.", "The lowest optical vibration's kinetic energy is 78% O and 16% P, and the highest one's 66% O and 27% P.", "The remaining notes are on the crystal's structure and ground state.", "The crystal lies 27 meV per atom above another structure of this formula, a measured one (COD 1010299) in space group I-4."]}, "run_times": {"this_property": ["r²SCAN DFPT Γ-point phonons, permittivity and Born charges with their ground state (18 atoms, 75 k-points, further k-points of its own for the field's response): 26 s on 16 vCPUs (AMD EPYC)."]}}